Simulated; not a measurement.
{"formula": "LiNd2Si2", "space_group": "P4/mbm", "property": "plasma frequency and Fermi velocity", "method": {"name": "r²SCAN", "program": "Our DFT code and BoltzTraP2 26.3.1", "known_error": "In our tests on 28 metals, its plasma frequencies missed the measured ones by 13% in the median and were mostly too high, most of all in the magnets Fe and FeSn, at 1.7 and 2.6 times the measured."}, "notes": ["BoltzTraP2 interpolated the bands from 224 irreducible k-points. The sums over the Fermi surface are at 300 K, without spin–orbit coupling. The plasma frequency is Drude's, unscreened. All electrons are taken to have one mean free path λ, which isn't calculated. Correlations that make electrons heavier are left out.", "These are the figures of the magnetic order that is given, and can change much with that order.", "The remaining notes are on the crystal's structure and ground state.", "Nd is calculated as trivalent, with its 4f electrons held in the core, so their moment and levels are left out. Its PAW file is pslibrary's, regenerated with an added f projector that was set by agreement with VASP."], "structure": {"cell": {"a": 7.501, "c": 4.251}, "sites": [["Li", "2a", 0, 0, 0], ["Nd", "4h", 0.1805, 0.6805, 0.5], ["Si", "4g", 0.3868, 0.8868, 0]], "relaxed_in": "r²SCAN", "starting_structure": "a calculated one from the Materials Project"}, "values": {"plasma_frequency_eV": 1.97, "rms_fermi_velocity_1e5_m_per_s": 2.67, "resistivity_times_mean_free_path_1e-16_ohm_m2": 39.6, "lowest_plasma_frequency_eV": 1.97, "highest_plasma_frequency_eV": 1.98, "resistivity_times_mean_free_path_along_best_axis_1e-16_ohm_m2": 37.4, "resistivity_times_mean_free_path_along_worst_axis_1e-16_ohm_m2": 40.8, "spin_polarisation_of_current_percent": 27}, "ground_state": {"method": "r²SCAN", "program": "our DFT code", "energy_above_hull_meV_per_atom": 40, "magnetic_order_without_4f_moments": "ferromagnetic", "kind_of_order_is_decided_in_this_method": false}, "notes_on_the_results": {"notes": ["The plasma frequency is 1.97 eV in the ab plane and 1.98 along c, with a root mean square of 1.97.", "The resistivity times λ is 40.8 × 10⁻¹⁶ Ω m² in the ab plane and 37.4 along c, with a harmonic mean of 39.6.", "The mean plasma frequency is 1.57 eV for the majority spin and 1.19 eV for the minority spin, which add in squares. In these sums the two spins have 0.16 and 0.34 states per eV and atom, with root-mean-square velocities of 3.74 and 1.96 × 10⁵ m/s. With one relaxation time, the current's spin polarisation is 27%, in favour of the majority spin.", "The remaining notes are on the crystal's structure and ground state.", "The magnetic order is undecided, since no order with opposed spins was tried. DFT often gives a metal weak moments, outside its 4f shells, that the real one lacks, so this one's may not be real."]}, "run_times": {"this_property": ["Our DFT code, r²SCAN single point with band energies, 5 runs (10 atoms, 384 k-points, spin-polarised): from 15 s (bands at 42 k-points) to 32 s (bands at 320 k-points) on 16 vCPUs (AMD EPYC), summing to 1.9 min.", "BoltzTraP2, band interpolation and Boltzmann transport, 3 runs (10 atoms): from 3 s (14 bands, 224 irreducible k-points) to 4 s (13 bands, 100 irreducible k-points) on 4 vCPUs (AMD EPYC), summing to 11 s.", "Together these used 30 vCPU-minutes."]}}